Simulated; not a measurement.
{"material": "amorphous SiO₂/largely crystalline HfO₂ with an oxide layer of 75% Sc and 25% Zr", "family": "dipole layers between amorphous silica and largely crystalline hafnia", "design": {"dopant": "Sc", "codopant": "Zr", "share": 25}, "added_cations_1e14_per_cm2": {"Sc": 5.44, "Zr": 1.81}, "method": "Learned potentials made this structure. NEP89 quenched the two films, and PET-MAD relaxed them, and then, with every mass set to 25 u, melted the middle of the stack at 5000 K, held it at 3200 K for 4.5 ps, cooled it to 1400 K in 9 ps and then to 100 K, and relaxed it. r²SCAN at 500 eV (PAW, Γ point, dipole correction) then relaxed it for up to 12 steps, towards 0.12 eV/Å. Atoms tagged 0 stayed where the potentials put them, and those tagged 2 moved as one body. The undoped stacks' and crystalline oxides' values were calculated beforehand in the DFT code, with the same PAW files. A threshold shift is the vacuum step of a blank, which is the same stack with a layer of HfO₂, less this stack's.", "check_against_measurements": "This method missed its check: for six elements, differences between mean shifts were 0.32 V off, where 0.25 was allowed and predicting no change gives 0.44. That supports a large change's direction, and not its size. The other quantities are unchecked. Measured with Sc alone, in other stacks: −0.05 V for a whole film of its oxide, with fixed charge taken out (Adachi et al., ECS Transactions 11(4), 157, 2007). No measured shift was compared for Zr.", "limits": "There is no silicon channel, gate metal or fixed charge, and the layer was put at the interface by hand. The potentials have no explicit long-range electrostatics. PET-MAD's energies favour large dipoles more than r²SCAN's do, so it probably exaggerates differences between layers. The slab's free faces can set its gap. The melt's height is fixed by an assumed volume for each oxide, which the added thickness mostly repeats.", "note": "This is one small glass. Its step scatters from glass to glass by 0.6 to 1.2 V, depending on the layer, so only the mean of many is a prediction. A state's shares are as the DFT code divides it among the atoms, and another division would give other shares.", "zero_of_the_shifts": "The blank only adds HfO₂ to HfO₂, which should shift nothing, yet its vacuum step lies 0.26 ± 0.05 V from that of the stack with no layer, for an unknown cause. So the zero of these shifts is unsure by about that much, and those from the blank were mostly more negative than the measured ones. This layer's mean shift is negative from the blank and positive from the stack with no layer, so the calculation doesn't show which way it moves a threshold.", "threshold_shift_of_all_cells_V": {"mean": -0.124, "standard_error": 0.065, "cells": 127, "mean_from_the_stack_with_no_layer": 0.14}, "r2SCAN": {"vacuum_step_hafnia_less_silica_eV": -2.09, "slab_gap_eV": 3.842, "highest_filled_state_shares": {"O": 0.94, "Si": 0.0, "Hf": 0.03, "Zr": 0.01, "Sc": 0.02}, "lowest_empty_state_shares": {"O": 0.4, "Si": 0.0, "Hf": 0.59, "Zr": 0.01, "Sc": 0.0}, "threshold_shift_V": 0.52, "largest_force_left_eV_per_angstrom": 1.207, "dopants": {"Sc": {"effective_coordination_number": 4.57, "oxygen_bond_angstrom": 2.053, "share_of_its_oxygens_on_Si": 0.58, "share_of_its_oxygens_on_Hf": 0.5}, "Zr": {"effective_coordination_number": 5.36, "oxygen_bond_angstrom": 2.095, "share_of_its_oxygens_on_Si": 0.33, "share_of_its_oxygens_on_Hf": 0.5}}, "Si_O_Si_bridges": 40, "oxygens_on_one_Si": 17, "O_O_bonds": 0}, "structure_from_the_learned_potentials": {"cell_angstrom": [10.5, 10.5, 29.0], "elements": "O Si Si O O Si Si O O Si O O O O O O Si Si O O O O O Si O O O O O Si O O Si Si Si O O O O O Si O Si O O Si O Si O O O O O O Si Si Si O Si O Si O O O O O Si Si Si O O O O O O O Hf O O Hf Hf O Hf O Hf O O Hf O O O Hf O O Hf O Hf O O Hf O O O O Hf O O O Hf Hf O O O Hf O Hf O Hf O O O Hf O Hf O Hf O O O Hf O O Hf O O Hf O Hf O O O Hf O O Zr Zr O O O Sc O O O Sc O O O O O Sc O Sc Sc O Sc", "tags": "011101101001001000001100111100000101100011010011010001100011010011011000122121121211212112122221111211222212211222212111211221121211122122112122111111111111111111111", "positions_angstrom": [[3.617, 1.126, 7.461], [10.232, 5.509, 12.972], [6.651, 1.793, 11.175], [7.605, 0.939, 10.129], [2.63, 7.328, 5.634], [4.977, 0.594, 16.182], [3.382, 2.78, 14.645], [6.095, 4.151, 5.871], [6.618, 5.335, 13.021], [1.507, 3.139, 6.257], [9.418, 0.23, 6.088], [9.209, 9.655, 13.133], [2.141, 4.634, 6.018], [0.182, 6.115, 6.08], [6.122, 3.031, 10.262], [10.441, 2.784, 5.925], [6.279, 2.517, 6.062], [1.749, 6.162, 6.41], [7.219, 9.412, 6.94], [8.988, 1.961, 8.011], [4.011, 4.31, 14.529], [9.438, 5.915, 19.429], [2.459, 2.173, 5.36], [8.832, 9.543, 7.041], [7.545, 2.418, 12.39], [4.251, 8.802, 10.872], [7.319, 7.795, 12.405], [1.88, 8.16, 10.091], [9.32, 8.074, 6.645], [2.61, 7.685, 8.73], [4.846, 8.746, 6.401], [6.202, 2.205, 7.66], [6.778, 5.261, 6.862], [6.906, 6.319, 11.817], [9.443, 6.507, 7.016], [10.158, 0.88, 10.422], [9.268, 4.26, 13.359], [1.699, 2.822, 7.852], [9.465, 6.393, 8.648], [7.808, 2.2, 5.61], [8.51, 8.195, 13.396], [5.56, 6.526, 10.977], [3.26, 8.761, 6.178], [9.674, 8.101, 10.766], [5.09, 1.649, 5.345], [9.194, 1.832, 6.386], [2.89, 1.66, 9.964], [2.753, 8.474, 11.455], [9.324, 9.931, 8.539], [10.472, 5.704, 11.363], [3.969, 6.852, 9.044], [2.619, 8.9, 7.655], [6.53, 4.688, 8.362], [10.126, 9.501, 15.77], [8.223, 3.037, 13.729], [3.077, 2.262, 8.488], [6.088, 8.315, 7.307], [6.265, 6.781, 6.817], [9.472, 6.57, 10.305], [6.933, 6.285, 16.214], [3.602, 1.123, 5.83], [1.057, 5.233, 13.907], [8.343, 5.433, 6.517], [1.749, 6.509, 8.018], [8.049, 5.919, 10.758], [5.363, 1.025, 11.749], [5.746, 3.326, 8.739], [9.012, 0.882, 9.285], [5.015, 7.644, 10.002], [5.972, 8.356, 8.94], [3.092, 10.142, 5.327], [4.138, 3.494, 8.588], [9.07, 7.847, 17.927], [0.357, 7.869, 21.649], [0.406, 9.62, 23.604], [2.045, 5.93, 16.22], [1.772, 9.618, 22.129], [6.847, 9.568, 20.047], [9.493, 3.956, 17.558], [7.02, 2.612, 22.148], [0.024, 7.77, 19.491], [5.609, 0.866, 21.659], [8.126, 2.499, 18.194], [4.241, 2.62, 19.755], [9.612, 4.363, 23.24], [4.762, 6.925, 14.87], [8.464, 9.616, 23.669], [0.102, 4.247, 19.494], [1.859, 0.811, 18.081], [8.132, 4.362, 21.861], [7.0, 4.22, 18.035], [7.02, 6.113, 22.147], [3.207, 9.616, 23.663], [8.466, 6.116, 23.669], [1.771, 2.618, 22.126], [4.271, 9.814, 19.524], [5.503, 8.014, 19.53], [2.369, 2.915, 15.991], [9.55, 2.382, 19.591], [7.024, 9.614, 22.143], [2.759, 2.268, 13.265], [8.943, 0.794, 17.186], [5.65, 2.612, 23.62], [5.605, 4.361, 21.661], [1.77, 6.118, 22.129], [2.886, 7.869, 21.845], [9.579, 9.729, 19.58], [8.135, 7.864, 21.856], [9.61, 7.865, 23.239], [5.6, 4.293, 19.496], [3.844, 7.556, 18.501], [5.606, 7.857, 21.66], [8.465, 2.612, 23.673], [9.612, 0.865, 23.238], [5.651, 6.11, 23.62], [8.038, 9.681, 18.284], [0.355, 4.367, 21.648], [5.4, 0.997, 19.589], [1.923, 8.048, 14.81], [6.336, 6.172, 19.904], [0.408, 2.618, 23.605], [2.894, 2.715, 18.158], [6.832, 2.655, 20.019], [4.354, 4.366, 23.241], [5.65, 9.614, 23.61], [0.418, 7.741, 15.945], [4.035, 4.587, 18.246], [2.889, 0.866, 21.843], [4.526, 1.422, 17.575], [4.354, 7.865, 23.241], [1.458, 6.142, 19.908], [1.289, 8.014, 17.836], [0.449, 0.785, 19.564], [2.885, 4.37, 21.845], [0.406, 6.116, 23.606], [8.62, 0.079, 15.15], [0.36, 0.872, 21.647], [4.355, 0.865, 23.24], [1.558, 9.518, 19.977], [1.571, 2.596, 19.958], [8.137, 0.864, 21.853], [8.394, 5.825, 17.475], [3.208, 2.617, 23.656], [3.208, 6.119, 23.661], [2.921, 6.415, 14.24], [2.88, 9.446, 18.115], [4.137, 9.684, 16.456], [9.102, 1.806, 14.384], [9.627, 6.986, 13.577], [6.029, 8.122, 15.824], [7.221, 3.486, 14.922], [4.504, 1.624, 15.042], [9.877, 5.991, 16.137], [3.386, 1.116, 11.748], [2.821, 7.191, 12.406], [6.483, 0.026, 15.818], [6.467, 8.425, 17.818], [6.866, 0.88, 18.295], [2.064, 9.844, 11.995], [5.961, 5.034, 14.798], [7.77, 8.568, 14.823], [2.613, 6.02, 18.131], [10.475, 9.76, 11.427], [1.451, 4.223, 18.018], [0.762, 4.429, 15.965]]}, "structure_after_r2SCAN": {"cell_angstrom": [10.5, 10.5, 29.0], "elements": "O Si Si O O Si Si O O Si O O O O O O Si Si O O O O O Si O O O O O Si O O Si Si Si O O O O O Si O Si O O Si O Si O O O O O O Si Si Si O Si O Si O O O O O Si Si Si O O O O O O O Hf O O Hf Hf O Hf O Hf O O Hf O O O Hf O O Hf O Hf O O Hf O O O O Hf O O O Hf Hf O O O Hf O Hf O Hf O O O Hf O Hf O Hf O O O Hf O O Hf O O Hf O Hf O O O Hf O O Zr Zr O O O Sc O O O Sc O O O O O Sc O Sc Sc O Sc", "tags": "011101101001001000001100111100000101100011010011010001100011010011011000122121121211212112122221111211222212211222212111211221121211122122112122111111111111111111111", "positions_angstrom": [[3.617, 1.126, 7.461], [10.588, 5.244, 12.662], [6.751, 1.717, 11.1], [7.666, 0.858, 10.055], [2.63, 7.328, 5.634], [5.355, 0.249, 15.582], [3.703, 2.46, 14.232], [6.095, 4.151, 5.871], [6.683, 4.978, 12.779], [1.507, 3.139, 6.257], [9.418, 0.23, 6.088], [9.535, 9.589, 12.701], [2.141, 4.634, 6.018], [0.182, 6.115, 6.08], [6.18, 2.979, 10.24], [10.441, 2.784, 5.925], [6.279, 2.517, 6.062], [1.749, 6.162, 6.41], [7.219, 9.412, 6.94], [8.988, 1.961, 8.011], [4.321, 3.976, 14.147], [9.714, 5.573, 18.804], [2.459, 2.173, 5.36], [8.832, 9.543, 7.041], [7.729, 2.251, 12.28], [4.194, 8.818, 10.824], [7.563, 7.454, 12.632], [1.797, 8.195, 10.049], [9.32, 8.074, 6.645], [2.61, 7.685, 8.73], [4.846, 8.746, 6.401], [6.202, 2.205, 7.66], [6.778, 5.261, 6.862], [6.979, 6.14, 11.804], [9.443, 6.507, 7.016], [10.271, 0.94, 10.304], [9.458, 4.162, 13.08], [1.699, 2.822, 7.852], [9.465, 6.393, 8.648], [7.808, 2.2, 5.61], [9.067, 7.985, 12.846], [5.664, 6.664, 11.044], [3.26, 8.761, 6.178], [9.542, 7.85, 10.997], [5.09, 1.649, 5.345], [9.194, 1.832, 6.386], [2.897, 1.546, 9.9], [2.732, 8.363, 11.435], [9.324, 9.931, 8.539], [10.626, 5.474, 11.038], [3.969, 6.852, 9.044], [2.619, 8.9, 7.655], [6.53, 4.688, 8.362], [10.902, 9.598, 15.268], [8.548, 2.867, 13.529], [3.077, 2.262, 8.488], [6.088, 8.315, 7.307], [6.265, 6.781, 6.817], [9.486, 6.36, 10.254], [7.395, 6.025, 15.598], [3.602, 1.123, 5.83], [1.428, 4.786, 13.43], [8.343, 5.433, 6.517], [1.749, 6.509, 8.018], [8.069, 5.742, 10.701], [5.507, 0.87, 11.605], [5.746, 3.326, 8.739], [9.055, 0.906, 9.249], [5.02, 7.655, 9.999], [5.972, 8.356, 8.94], [3.092, 10.142, 5.327], [4.138, 3.494, 8.588], [9.459, 7.555, 17.218], [0.607, 7.459, 21.017], [0.656, 9.21, 22.972], [2.51, 5.314, 15.7], [2.022, 9.209, 21.497], [7.082, 9.18, 19.423], [9.795, 3.556, 16.999], [7.271, 2.202, 21.516], [0.341, 7.414, 18.882], [5.859, 0.457, 21.027], [8.4, 2.15, 17.638], [4.52, 2.189, 19.202], [9.862, 3.953, 22.608], [5.114, 6.615, 14.452], [8.714, 9.206, 23.037], [0.366, 3.857, 18.911], [2.174, 0.39, 17.495], [8.382, 3.952, 21.229], [7.294, 3.899, 17.461], [7.27, 5.703, 21.515], [3.457, 9.207, 23.031], [8.716, 5.706, 23.037], [2.021, 2.208, 21.494], [4.538, 9.417, 18.781], [5.764, 7.622, 18.848], [2.706, 2.478, 15.552], [9.79, 2.042, 19.067], [7.274, 9.204, 21.511], [2.938, 2.047, 12.906], [9.474, 0.403, 16.898], [5.9, 2.202, 22.988], [5.855, 3.952, 21.029], [2.02, 5.709, 21.497], [3.137, 7.459, 21.213], [9.797, 9.272, 19.094], [8.385, 7.454, 21.224], [9.861, 7.455, 22.607], [5.87, 3.901, 18.887], [4.128, 7.154, 17.834], [5.856, 7.448, 21.028], [8.715, 2.202, 23.041], [9.863, 0.456, 22.606], [5.901, 5.701, 22.988], [8.317, 9.285, 17.74], [0.605, 3.958, 21.016], [5.68, 0.575, 18.936], [2.216, 7.623, 14.664], [6.589, 5.784, 19.296], [0.658, 2.208, 22.973], [3.168, 2.284, 17.626], [7.098, 2.255, 19.385], [4.604, 3.956, 22.609], [5.9, 9.205, 22.978], [0.42, 7.608, 15.37], [4.329, 4.177, 17.673], [3.139, 0.456, 21.211], [4.898, 1.088, 16.976], [4.604, 7.455, 22.609], [1.725, 5.734, 19.339], [1.553, 7.549, 17.226], [0.643, 0.373, 18.864], [3.135, 3.961, 21.213], [0.657, 5.706, 22.974], [9.261, -0.111, 14.727], [0.61, 0.462, 21.015], [4.605, 0.455, 22.608], [1.785, 9.117, 19.339], [1.809, 2.151, 19.352], [8.388, 0.455, 21.221], [8.764, 5.428, 16.894], [3.458, 2.208, 23.024], [3.458, 5.709, 23.028], [3.253, 6.053, 13.937], [3.142, 9.001, 17.335], [4.438, 9.395, 15.796], [9.593, 1.731, 14.102], [10.216, 6.795, 13.252], [6.637, 7.811, 15.063], [7.617, 3.228, 14.807], [4.892, 1.331, 14.472], [10.304, 5.61, 15.664], [3.546, 0.816, 11.543], [2.85, 6.977, 12.16], [6.869, -0.369, 15.21], [6.786, 8.034, 17.173], [7.196, 0.497, 17.652], [2.048, 9.711, 11.998], [6.206, 4.675, 14.602], [8.74, 8.276, 14.58], [2.886, 5.608, 17.575], [10.693, 9.712, 10.992], [1.738, 3.805, 17.493], [1.08, 3.989, 15.446]]}, "run_times": ["melt and quench of 2 cells with the learned potential PET-MAD, 64 runs (165 atoms): 1,986 to 4,777 s each on 4 vCPUs (AMD EPYC, Intel Xeon).", "r²SCAN relaxation, 128 runs (165 atoms): 116 to 967 s each on 16 vCPUs (AMD EPYC, Intel Xeon).", "HSE06 single point, 4 runs (165 atoms): 430 to 681 s each on 16 vCPUs (AMD EPYC)."]}